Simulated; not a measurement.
{"formula": "Na2TiVO5", "space_group": "Cmc2_1", "property": "orbital make-up of the electronic states", "method": {"name": "r²SCAN+U (U = 1.4 eV on Ti and 1 eV on V), with Löwdin's projections of the states", "program": "our DFT code", "known_error": "In our tests on eleven compounds of Cr to Ni, VASP's U, which acts on other orbitals than our DFT code's, gave the d states 1 to 9 points more of the valence edge, in one made the lowest empty state another band's, and moved the d states' centre up by up to 0.4 eV and the anion's p down by up to 0.6 in the five where those were compared, while another choice of orbitals often changes a share by 10 to 60% of itself."}, "notes": ["Our DFT code projects the states on free atoms' orbitals, made orthogonal by Löwdin's method, and our own script averages over energy, so counts and shares are approximate.", "A shell's centre is the mean energy of the middle 80% of its filled states, over all its element's atoms, and its marks are the means around their 10% and 90% points. Its count includes its share of the bonds, so a formally empty shell has one too.", "What a shell has below the lowest energy that is counted, as in the 2s bands of N, O and F, is left out, so its count can be short.", "Energies are from the valence-band top, and states are counted down to −12 eV. A shell may have gaps between its marks, so its centre is a mean and needn't be a level. Weight in a distant band can pull a mark far out, and the centre too.", "The U lowers the filled states of the shell that it acts on and raises the empty ones, so these figures depend on its size.", "The shares of the highest filled and the lowest empty state are means over any states that are degenerate with them. Those within 0.3 eV can differ, since a flatter band nearby can outweigh that state.", "The rest of the states lies in shells that aren't named, such as most elements' outer s, or in no orbital, as between the atoms. Most metals' empty p shells aren't projected on, so their neighbours' counts and shares take in part of that weight.", "The remaining notes are on the crystal's structure and ground state.", "r²SCAN+U can choose the wrong magnetic order, or give one to a crystal that really has none.", "A U can give moments to a compound with one d electron that really has none, as it does the metal SrVO₃, and VO₂, whose ions really pair."], "caution": "The crystal's structure or ground state is in some doubt; see the notes after the results.", "structure": {"cell": {"a": 3.073, "b": 12.229, "c": 11.255}, "sites": [["Na", "4a", 0, 0.0795, 0], ["Na", "4a", 0, 0.1609, 0.3752], ["Ti", "4a", 0, 0.234, 0.6355], ["V", "4a", 0, 0.4682, 0.2292], ["O", "4a", 0, 0.0586, 0.6389], ["O", "4a", 0, 0.2677, 0.0251], ["O", "4a", 0, 0.3075, 0.2481], ["O", "4a", 0, 0.3779, 0.6686], ["O", "4a", 0, 0.4959, 0.8726]], "relaxed_in": "r²SCAN+U (U = 1.4 eV on Ti and 1 eV on V)", "starting_structure": "a calculated one from the Alexandria database"}, "values": {"filled_shells": {"Ti 3d": {"electrons_per_atom": 1.9, "centre_eV": -4.15, "lower_mark_eV": -5.6, "upper_mark_eV": -2.5}, "V 3d": {"electrons_per_atom": 3.0, "centre_eV": -3.85, "lower_mark_eV": -5.8, "upper_mark_eV": -0.2}, "O 2p": {"electrons_per_atom": 5.0, "centre_eV": -3.7, "lower_mark_eV": -5.5, "upper_mark_eV": -2.0}}, "shares_within_0.3_eV_of_the_valence_band_top_percent": {"V 3d": 68, "O 2p": 26, "Ti 3d": 3, "the rest": 2}, "shares_within_0.3_eV_of_the_conduction_band_bottom_percent": {"V 3d": 64, "O 2p": 20, "Ti 3d": 11, "the rest": 5}, "shares_of_the_highest_filled_state_percent": {"V 3d": 66, "O 2p": 29, "Ti 3d": 2, "the rest": 2}, "shares_of_the_lowest_empty_state_percent": {"V 3d": 62, "Ti 3d": 18, "O 2p": 17, "the rest": 3}, "other_spins_edge_below_the_valence_band_top_eV": 1.56, "other_spins_edge_above_the_conduction_band_bottom_eV": 0.41, "top_and_bottom_have_opposite_spins": false}, "ground_state": {"method": "r²SCAN+U", "program": "our DFT code", "energy_above_hull_meV_per_atom": 45, "magnetic_order": "ferromagnetic", "kind_of_order_is_decided_in_this_method": false}, "notes_on_the_results": {"notes": ["The remaining notes are on the crystal's structure and ground state.", "The magnetic order is undecided, since the lowest states are too close to rank with confidence.", "The electrons with a U may settle in several states, and this is the lowest that a search found in this cell."]}, "run_times": {"this_property": ["Our DFT code, r²SCAN+U single point with density of states (18 atoms, 243 k-points, 1,805-point k-mesh for the density of states, spin-polarised): 2.6 min on 16 vCPUs (Intel Xeon)."]}}